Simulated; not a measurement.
{"formula": "Li13Si4", "space_group": "Pbam", "property": "Bader charges", "method": {"name": "r²SCAN, with Bader's analysis of the density", "program": "our DFT code", "known_error": "In our tests on over 100 crystals, our DFT code's and VASP's mean charges of an element differed by 0.01 e in the median, and by about 0.3 e at most, in perchlorates, where our DFT code's match a calculation with all the electrons."}, "notes": ["Sites are numbered by element in the order of the structure's list, and are given only where an element's atoms differ by 0.05 e or more.", "A Bader charge is not an oxidation state: in a salt it's usually smaller, and in an alloy it also counts how the atoms share the space.", "Our own script averages the atoms' charges, and gives any maximum of the density on a bond between two like atoms of a non-metal or metalloid to those atoms.", "Electrons between the atoms, as in an electride, count as an atom's unless the density has a maximum there."], "values": {"mean_charges_e": {"Li": 0.84, "Si": -2.74}, "charges_of_unlike_sites_e": {"Si1": -3.31, "Si2": -2.17}, "mean_basin_volumes_Å3": {"Li": 4.0, "Si": 53.4}}, "structure": {"cell": {"a": 7.918, "b": 15.099, "c": 4.436}, "sites": [["Li", "2a", 0, 0, 0], ["Li", "4g", 0.0963, 0.3041, 0], ["Li", "4g", 0.1506, 0.4726, 0], ["Li", "4g", 0.2291, 0.6517, 0], ["Li", "4h", 0.0924, 0.7446, 0.5], ["Li", "4h", 0.0943, 0.1069, 0.5], ["Li", "4h", 0.2418, 0.905, 0.5], ["Si", "4g", 0.0835, 0.8403, 0], ["Si", "4h", 0.0737, 0.5682, 0.5]], "relaxed_in": "r²SCAN", "starting_structure": "a measured one from the Crystallography Open Database"}, "ground_state": {"method": "r²SCAN", "program": "our DFT code", "energy_above_hull_meV_per_atom": 0, "magnetic_order": "none"}, "run_times": {"this_property": ["Our DFT code, r²SCAN single point with Bader charges (34 atoms, 180 k-points): 19 s on 16 vCPUs (AMD EPYC)."]}}